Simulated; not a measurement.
{"formula": "Ca2TiSnSi2O10", "space_group": "P-1", "property": "point defect", "of": {"defect": "Al on Sn's site"}, "method": {"name": "r²SCAN supercell at one k-point, searched from several starting structures in PBEsol, relaxed in VASP, given its energies by single points in our DFT code, corrected for its size, and set against HSE06's band edges", "program": "VASP 6.6.1 for the supercells' structures, with our DFT code for their energies, our DFT code for the band edges and the permittivity, and pydefect 0.10.1 for the correction", "known_error": "Twenty-four acceptors' levels were 0.26 eV from measured ones on average, and mostly too deep; formation energies were 0.5 eV off for Schottky and Frenkel pairs, nearly all in halides, and a like calculation of neutral oxygen vacancies was 0.8 eV off. All those tests but the oxygen vacancies' had VASP's energies for the supercells, and not our DFT code's. The cells weren't relaxed again in our DFT code, which would usually change the energies only slightly. A capture's relaxation and emission peak are more sensitive to that."}, "notes": ["Charges from +1 to −1 were calculated, in a supercell of 80 atoms whose images lie 10.1 Å apart. There, at one mean-value k-point, away from Γ, VASP relaxed nine defect structures with PBEsol, and then, with r²SCAN, the best at each charge that the defect held. A relaxation stops, often at its first step in the second functional, once it is predicted to gain under 4 meV more in the first or 8 meV in the second, and that gain is counted. One that runs out of steps may have up to 50 meV left. The size correction (after Kumagai and Oba) uses a static permittivity of 11 to 21 by axis.", "The remaining notes are on the crystal's structure and ground state.", "In a wide-gap oxide of Ti, V, Nb, Ta, Mo or W, the gap in r²SCAN is typically 0 to 15% below the measured edge of absorption, by our tests."], "caution": "Some of these results are doubtful; see the notes after them.", "values": {"host_band_gap_eV": 5.05, "stable_charges": [1, 0, -1], "transition_levels": [{"charges": "+1/0", "above_valence_band_eV": 0.94, "below_conduction_band_eV": 4.11}, {"charges": "0/-1", "above_valence_band_eV": 1.4, "below_conduction_band_eV": 3.64}], "formation_energy_with_fermi_level_at_valence_band_top_eV": {"+1": null, "0": 1.83, "-1": 3.24}, "formation_energy_with_fermi_level_in_mid_gap_eV": 0.71, "growth_for_these_energies": {"favours_the_defect": "most", "chemical_potentials_from_elements_at_0_K_eV": {"Al": -6.87, "Sn": -3.41}, "in_equilibrium_with": ["O₂ gas at 1000 K and 1 bar", "solid CaSnSiO₅ from the Materials Project", "solid SnO₂ from the Materials Project", "solid Ca₃Al₂Si₃O₁₂ from the Materials Project"]}, "unpaired_electrons": {"+1": null, "0": 1, "-1": 0}, "capture_of_a_carrier": {"charge_before": 0, "captures": "electron", "zero_phonon_line_eV": 3.64, "relaxation_energy_eV": 1.53, "mean_phonon_energy_meV": 71, "huang_rhys_factor": 21.5, "classical_barrier_to_nonradiative_capture_eV": 0.72, "emission_peak_if_radiative_eV": 2.11, "emission_width_at_300_K_eV": 0.83}}, "structure": {"cell": {"a": 5.462, "b": 5.534, "c": 7.132, "alpha": 104.47, "beta": 103.35, "gamma": 106.02}, "sites": [["Ca", "2i", 0.3334, 0.6666, 0.2245], ["Ti", "1a", 0, 0, 0], ["Sn", "1b", 0, 0, 0.5], ["Si", "2i", 0.3211, 0.6837, 0.7513], ["O", "2i", 0.0799, 0.9243, 0.2405], ["O", "2i", 0.1001, 0.6843, 0.8735], ["O", "2i", 0.2682, 0.3871, 0.5994], ["O", "2i", 0.3222, 0.8879, 0.6206], ["O", "2i", 0.386, 0.2418, 0.0783]], "relaxed_in": "r²SCAN", "starting_structure": "a calculated one from the Materials Project"}, "ground_state": {"method": "r²SCAN", "program": "our DFT code", "energy_above_hull_meV_per_atom": 1, "magnetic_order": "none"}, "notes_on_the_results": {"notes": ["Aligned by the mean electrostatic potential, HSE06's valence-band top lies 0.78 eV below r²SCAN's, and its conduction-band bottom 0.61 eV above r²SCAN's, whose gap is 3.66 eV with the supercell's settings. These values leave out spin–orbit coupling, which hardly changes the ground state's gap. Unless it is said below, a deep level stays put while those edges move, so its depth changes by that edge's shift.", "The formation energies and levels are from single points in our DFT code with r²SCAN, at the same k-point, on the structures that VASP relaxed: the perfect cell's and the defect's at charges of +1, 0 and −1. The elements' energies are our DFT code's too, as the chemical potentials are. The structures, the spins, the orbitals that decide which states count and the relaxation that follows a capture are VASP's. So are r²SCAN's own gap and band edges above, and the energy by which the perfect crystal traps a carrier, which therefore compares only roughly with the energies here.", "At a charge of −1, it has 6 O at 1.84 to 2.00 Å, where Sn had 6 O at 1.97 to 2.10 Å. At a charge of 0, with one unpaired electron and 66% of the atoms' spin on one O, it has 6 O at 1.80 to 2.00 Å, where Sn had 6 O at 1.97 to 2.10 Å. At a charge of +1, it has 6 O at 1.76 to 2.05 Å, where Sn had 6 O at 1.97 to 2.10 Å, and lies 0.3 Å off the site, and two O have formed a bond of 1.52 Å.", "These energies put the crystal 1 meV per atom above its competing phases of other formulas, which is within the functional's error, so it is taken as level with them, which narrows the chemical potentials' range or fixes them.", "At a charge of 0 the defect can capture an electron from the conduction-band bottom, which frees 3.64 eV. The atoms then move, by 2.6 amu^½ Å in mass-weighted distance, and give 1.53 eV to phonons, so the emission peaks at 2.11 eV. Of that relaxation, 0.43 eV is the correction for the cell's size, mostly for the ions' polarisation beyond it. The motion and its forces are only those within the cell. By the forces that set off that motion, the phonons' mean energy is 71 meV, and so the Huang–Rhys factor is 21. That makes the band 0.78 eV wide at half its height in the cold, and 0.83 eV at 300 K. The two states' parabolas cross 0.72 eV up, which is the classical barrier to capture without light. Any error in HSE06's gap passes into these energies. Stiff modes rule the phonons' mean energy, so the Huang–Rhys factor is a lower bound. The electron is taken from its band's edge, though by this method it first traps itself in this crystal, by 0.92 eV, which would lower the zero-phonon line by as much. In our tests in GaN, this method's emission peaks were 0.15 to 0.9 eV too low.", "O₂ is taken as no richer than at 1000 K and 1 bar, and all else is at 0 K. With the Fermi level less than 1.81 eV below the conduction-band bottom its energy is below zero, so it would form until it had pushed the Fermi level back.", "By this method, the last hole at a charge of +1 is bound hardly more deeply, if at all, than one that traps itself in the perfect crystal, which gains 1.06 eV with its self-interaction avoided. So it may belong or pass to the host, and that charge may not be stable. This Al has no valence electron left to give once the defect's charge is −1, so at +1 the further holes are on the host's atoms. Only the nearest neighbours are listed, so longer bonds may be left out. In such a compound of Ti, HSE06's gap may be too wide as well as too narrow, and the levels' depths err with it. The edges' error also passes into the formation energies of charged states, and of those with a shallow or localised carrier.", "With two or more holes, this defect may have a lower structure than the search found, since two O atoms can then bond, and not every pair was tried. So the values that this is likeliest to change aren't given, and the others are for the structures that were found."]}, "run_times": {"this_property": ["Our DFT code, r²SCAN single point (16 atoms, 60 k-points): 14 s on 4 vCPUs (Intel Xeon).", "Our DFT code, HSE06 single point with band energies (16 atoms, 36 k-points, bands at 6 k-points): 74 s on 16 vCPUs (AMD EPYC).", "Our DFT code, r²SCAN single point with band energies (16 atoms, 120 k-points, bands at 4 k-points): 10 s on 16 vCPUs (AMD EPYC).", "Our DFT code, r²SCAN DFPT Γ-point phonons, permittivity and Born charges with their ground state (16 atoms, 60 k-points, further k-points of its own for the field's response): 32 s on 16 vCPUs (AMD EPYC).", "pydefect, finite-size charge corrections, 10 runs: 2 s each on 4 vCPUs (AMD EPYC), summing to 20 s.", "Our DFT code, r²SCAN single point, 4 runs (80 atoms, 1 k-point): from 23 s (charged cell) to 69 s on 4 vCPUs (Intel Xeon), summing to 2.6 min.", "Its runs, timed or not, include those on the perfect crystal, and any on an element, but not those behind its hull of competing phases."]}}